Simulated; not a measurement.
{"formula": "Pd9Sn2Te", "space_group": "P4/mmm", "property": "Mössbauer parameters", "of": {"nucleus": "119Sn"}, "method": {"name": "r²SCAN", "program": "dft", "known_error": "In our tests its isomer shifts missed 27 measured ones by 0.12 mm/s on average, and its splittings were typically a quarter off, and too large for tin(II)."}, "notes": ["The parameters are for atoms at rest. Velocities are for the γ ray of 23.87 keV. The splitting has the sign of eQVzz, for the excited level's tabulated quadrupole moment Q of −132 mb (Stone, IAEA, INDC(NDS)-0833, 2021).", "The isomer shift is against CaSnO₃ or SnO₂, from the density at the nucleus by a straight line that is fitted to the measured shifts of 27 sites. How well it ranks similar crystals hasn't been tested.", "Spin–orbit coupling is left out, which can move the gradients at and beside Sn and Te. In our tests it moved some heavy elements' by next to nothing, and Bi's in Bi₂Se₃ by over half."], "structure": {"cell": {"a": 4.025, "c": 12.058}, "sites": [["Pd", "1a", 0, 0, 0], ["Pd", "2e", 0, 0.5, 0.5], ["Pd", "2g", 0, 0, 0.3349], ["Pd", "4i", 0, 0.5, 0.172], ["Sn", "2h", 0.5, 0.5, 0.3355], ["Te", "1c", 0.5, 0.5, 0]], "relaxed_in": "r²SCAN", "starting_structure": "a calculated one from the Alexandria database"}, "values": {"sites": {"Sn": {"isomer_shift_mm_per_s": 1.67, "quadrupole_splitting_mm_per_s": 0.09, "Vzz_1e21_V_per_m2": -1.08, "asymmetry": 0, "Vzz_axis": "along c"}}}, "ground_state": {"method": "r²SCAN", "program": "dft", "energy_above_hull_meV_per_atom": 41, "magnetic_order": "none"}, "notes_on_the_results": {"notes": ["At Sn, a coarser mesh of k-points changes the quadrupole splitting by 0.01 mm/s.", "By Löwdin's projections, Sn's valence shell holds 1.42 s and 2.47 p electrons, of which the p orbital along the axis of Vzz holds 0.84 electrons, and the two across it 0.82 each on average. These counts move charge from anions to cations, so they compare only between sites with like neighbours, and to about 0.03 electron. In our tests an imbalance of under 0.2 electron followed the gradient poorly. In a few test crystals an s electron was worth about +3.6 mm/s of shift, and a p electron −0.4."]}, "run_times": {"this_property": ["r²SCAN single point with electric field gradients (12 atoms, 968 k-points): 12 s on 16 vCPUs (AMD EPYC).", "r²SCAN single point with electric field gradients (12 atoms, 432 k-points): 37 s on 4 vCPUs (Intel Xeon).", "r²SCAN single point (12 atoms, 432 k-points): 44 s on 4 vCPUs (AMD EPYC).", "Together these used 8.6 vCPU-minutes."]}}